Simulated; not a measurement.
{"formula": "Cu2GaAlSe4", "space_group": "I-42m", "property": "point defect", "of": {"defect": "Al on Ga's site"}, "method": {"name": "DD-RSH-CAM supercell at one k-point, with the atoms held where r²SCAN left them after a search in PBEsol, and corrected for its size", "program": "VASP 6.6.1, with our DFT code for the band gap and the permittivities, and pydefect 0.10.1 for the correction"}, "notes": ["Charges from +2 to −2 were calculated, in a supercell of 48 atoms whose images lie 10.4 Å apart. There, at one mean-value k-point, away from Γ, VASP relaxed 14 defect structures with PBEsol, and then, with r²SCAN, the best at each charge that the defect held. A relaxation stops, often at its first step in the second functional, once it is predicted to gain under 4 meV more in the first or 8 meV in the second, and that gain is counted. One that runs out of steps may have up to 50 meV left. The size correction (after Kumagai and Oba) uses a static permittivity of 9.9 to 10.7 by axis.", "An electron that might trap itself beside it wasn't sought. Only the nearest neighbours are listed, so longer bonds may be left out.", "The remaining notes are on the crystal's structure and ground state.", "r²SCAN puts Cu's and Ag's filled d levels too high, so such a compound's gap is typically 0.6 to 1.1 eV too narrow, and can close."], "structure": {"cell": {"a": 5.542, "c": 11.294}, "sites": [["Cu", "4d", 0, 0.5, 0.25], ["Ga", "2a", 0, 0, 0], ["Al", "2b", 0, 0, 0.5], ["Se", "8i", 0.2481, 0.2481, 0.3728]], "relaxed_in": "r²SCAN", "starting_structure": "a calculated one from the Alexandria database"}, "values": {"host_band_gap_eV": 1.91, "stable_charges": [0], "transition_levels": []}, "ground_state": {"method": "r²SCAN", "program": "our DFT code", "energy_above_hull_meV_per_atom": 13, "magnetic_order": "none"}, "notes_on_the_results": {"notes": ["VASP then ran DD-RSH-CAM on one of the defect's structures and on the perfect cell, with the atoms held. Those are the states that were stable in r²SCAN or might become so, and the hybrid hasn't tested any other charge. The valence-band top is the perfect cell's highest level, moved by r²SCAN's step from its k-point to the true top, and the gap of 1.9 eV is DD-RSH-CAM's by our DFT code. DD-RSH-CAM's share of exact exchange falls from 100% at short range to 12% at long range, which is the inverse of the crystal's electronic permittivity, and is half way between at 0.4 Å. In our tests DD-RSH-CAM gives Cu₂O its measured gap, but makes those of CuCl, CuBr and CuI 0.5 to 0.8 eV too wide.", "The defect is neutral at every Fermi level, with no level found in the gap. No positive state was found to be stable in the gap. No negative state was found to be stable in the gap.", "Counting from the valence-band top, the study from r²SCAN's energies, in HSE06's gap of 1.4 eV, has no level in the gap.", "At a charge of 0, it has 4 Se at 2.42 Å, where Ga had 4 Se at 2.44 Å.", "The remaining notes are on the crystal's structure and ground state.", "Another structure of this formula, one from the Materials Project in space group I-4, lies 12 meV per atom below the crystal."], "on_the_method": {"known_error": "This sort of defect wasn't checked systematically, but donors' levels deeper than 0.1 eV were 0.4 eV from measured ones on average, and anion vacancies' 0.2 eV."}}, "run_times": {"this_property": ["Our DFT code, r²SCAN DFPT permittivity and Born charges with their ground state (8 atoms, 245 k-points, further k-points of its own for the field's response): 50 s on 16 vCPUs (AMD EPYC).", "Our DFT code, RPA@r²SCAN dielectric matrix at one q-point with its ground state (8 atoms, 4 k-points, 723 empty bands, 150 eV screening cutoff): 15 s on 16 vCPUs (AMD EPYC).", "Our DFT code, DD-RSH-CAM single point (8 atoms, 5×5×5 k-mesh): 58 s on 16 vCPUs (AMD EPYC).", "Our DFT code, DD-RSH-CAM's screened stand-in single point with band energies (8 atoms, 5×5×5 k-mesh, bands at 1 k-point): 77 s on 16 vCPUs (AMD EPYC).", "Our DFT code, r²SCAN single point (8 atoms, 75 k-points): 7 s on 4 vCPUs (AMD EPYC).", "Our DFT code, HSE06 single point with band energies (8 atoms, 5×5×5 k-mesh, bands at 1 k-point): 75 s on 16 vCPUs (AMD EPYC).", "Our DFT code, r²SCAN single point with band energies (8 atoms, 147 k-points, bands at 4 k-points): 8 s on 4 vCPUs (AMD EPYC).", "Our DFT code, r²SCAN DFPT Γ-point phonons, permittivity and Born charges with their ground state (8 atoms, 245 k-points, further k-points of its own for the field's response): 2.5 min on 16 vCPUs (Intel Xeon).", "pydefect, finite-size charge corrections, 12 runs: 2 to 4 s each on 4 vCPUs (AMD EPYC), summing to 28 s.", "Its runs, timed or not, include those on the perfect crystal, and the semilocal search for the defect's structures."]}}